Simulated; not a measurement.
{"fragment": "Al(N(CH3)2)2F", "formula": "AlC4H12N2F", "face": "γ-TiAl(110)", "about": "Part of a network of reactions for the thermal atomic layer deposition of TiAl on itself. The slab was cut from the crystal at rev-vdW-DF2's lattice (a = 2.808, c = 4.064 Å), and is 8.4 Å thick, with its lowest 57% of atoms held and Al outermost. Its indices are those of the usual four-atom cell, whose a is √2 times that one. In rev-vdW-DF2 it had the lowest surface energy, by only 1 to 3%, of 8 endings of 5 low-index faces that aren't polar, each in its smallest cell, at chemical potentials midway between those of the film's equilibria with its two neighbouring solids. In rev-vdW-DF2's tests of this slab with Cl, CO and an adatom, a finer k-mesh than the energies' moved an energy of adsorption by up to 0.02 eV (1.3%), a wider cell (where the site was the same) by 0.02 eV (1.4%), and more held layers by 0.09 eV (6.0%), where the percentages are of those energies' mean size. The film is taken to be this form of the crystal, though it may grow in another, or be amorphous. The clean slab has no moment in rev-vdW-DF2, but r²SCAN+rVV10 has a magnetic state that is 5 meV an atom lower, which isn't used.", "method": "Plane-wave PAW DFT. rev-vdW-DF2 made the structures and vibrations, from starts that learned potentials proposed, and r²SCAN+rVV10, optB88-vdW and RPBE are single points on those structures. optB88-vdW is close kin to rev-vdW-DF2, so their agreement shows little, and RPBE has no dispersion, so it binds large fragments too weakly. A star marks what is adsorbed. Each fragment is alone in its cell on a clean face, where a film that grows is crowded and rough. Energies are electronic, with no zero-point energy unless they say so. The slab is Al48Ti36, with its lowest 48 atoms held, in a cell of 1.37 nm² by 25 Å, with a dipole correction. Its k-mesh is 2×2 shifted for structures and 3×3 for energies, which are extrapolated from a Gaussian smearing of 0.2 eV. Each energy had a search for lower electronic states. rev-vdW-DF2's also tested for a magnet, and the other methods have spin only where it found one. Free molecules and solids were relaxed in rev-vdW-DF2 too, in cells and meshes of their own, and each method has one cutoff for them and the slab. Atoms count as bonded within 1.22 times the sum of their covalent radii plus 0.1 Å, and hollows of different stacking aren't told apart. Wavenumbers are with the slab held still, so by the reduced mass the stretch of a bond to one of its atoms is too low, by up to about half where that atom is much the lighter.", "search": "The learned potential PET-MAD relaxed 112 starts, which were made by docking it at random sites. It then tried 96 changes to the lowest. Another learned potential relaxed 144 more starts. DFT relaxed 3 of the proposed structures.", "known_errors": ["Against 9 binding energies of H, O and small molecules on Ru, Rh and Ir, derived from measurements, the mean absolute error was 0.33 eV (29% of the mean size) in rev-vdW-DF2, 0.49 (43%) in r²SCAN+rVV10, 0.33 (29%) in optB88-vdW and 0.29 (25%) in RPBE. In rev-vdW-DF2, all of them were too strong. RPBE's error is mostly that of NH₃ and two alkanes, which it binds too weakly or not at all. In rev-vdW-DF2, 7 differences between them of over 0.2 eV (0.61 on average) were 25% off, and 100% had the right sign. So rev-vdW-DF2 missed our pass mark (0.2 eV and 25%, with differences under 50% off and 85% right in sign). Trends between faces are barely tested. No measured case had a halogen, a precursor or a large ligand, or was on Mo or a compound.", "In all 26 whole reactions that were checked against tabulated enthalpies (of metal halides, carbonyls and RuO₄), all four methods put the way from the gaseous precursor to the film too far uphill, by a mean 1.6 to 1.9 eV a molecule (47% to 57% of the mean size). Their spread doesn't show this error, and how it's shared among the steps is unknown.", "A random 75 early fragments were searched again, about three times as hard and from another seed. In rev-vdW-DF2 that found a state over 0.1 eV lower (3% of a mean formation energy) in 6 of them, by at most 0.8 eV. The larger ones among them had had about 50 to 65 starts on PET-MAD, where later ones have 112."], "first_starts_that_became_something_else_on_PET-MAD": {"Al(N(CH3)2)2* + F*": 3}, "adsorption_energy_eV": {"reaction": "Al(N(CH3)2)2F(g) → Al(N(CH3)2)2F*", "rev-vdW-DF2": -2.91, "r²SCAN+rVV10": -3.2, "optB88-vdW": -2.95, "RPBE": -1.57, "range": "1.63 eV, 61% of their mean size (0.29 eV without RPBE)", "signs": "agree"}, "formation_energy_eV": {"reaction": "Al(solid) + 4 CH4(g) + 2 NH3(g) + HF(g) → Al(N(CH3)2)2F* + 5.5 H2(g)", "rev-vdW-DF2": -0.94, "r²SCAN+rVV10": -0.75, "optB88-vdW": -1.32, "RPBE": 1.41, "range": "2.73 eV, 247% of their mean size (0.57 eV without RPBE)", "signs": "differ, but only by RPBE's"}, "desorption": {"about": "Whole, by detailed balance with an ideal gas, assuming that every collision sticks with no barrier, on 15 sites a nm². It may react sooner. The adsorbate's atoms vibrate harmonically on a rigid slab, with imaginary modes and those under 50 cm⁻¹ raised to that, which understates the entropy of what is loosely bound.", "°C": [200, 300, 400], "rev-vdW-DF2_zero_point_change_on_adsorbing_eV": 0.04, "free_energy_of_adsorption_at_10_Pa_eV": {"rev-vdW-DF2": [-1.33, -1.01, -0.7], "r²SCAN+rVV10": [-1.62, -1.3, -0.98], "optB88-vdW": [-1.37, -1.05, -0.73], "RPBE": [0.01, 0.33, 0.65]}, "log10_rate_constant_per_s": {"rev-vdW-DF2": [-10.4, -5.1, -1.5], "r²SCAN+rVV10": [-13.4, -7.6, -3.6], "optB88-vdW": [-10.7, -5.4, -1.7], "RPBE": [3.9, 6.7, 8.6], "range": [17.3, 14.3, 12.2], "range_without_RPBE": [3.0, 2.5, 2.1]}}, "in_rev-vdW-DF2": {"bonded": "Al to 4 Al and 1 Ti; N to 1 Al (×2); F to 1 Al", "bonds_to_the_slab_Å": {"Al1–Al(s)": [2.67, 2.76, 2.77, 3.11], "Al1–Ti(s)": [2.72], "N6–Al(s)": [2.09], "N15–Al(s)": [2.1], "F20–Al(s)": [1.91]}, "own_bonds_Å": {"Al1–N6": 1.97, "C2–N6": 1.48, "N6–C7": 1.48, "Al1–N15": 1.95, "C11–N15": 1.48, "N15–C16": 1.48, "Al1–F20": 1.85}, "bader_charge_e": -1.3, "bader_charges_e": {"Al1": 1.45, "C2": 0.29, "N6": -1.48, "C7": 0.3, "C11": 0.29, "N15": -1.5, "C16": 0.3, "F20": -0.97}, "work_function_eV": {"clean": 4.29, "with_it": 3.59}, "d_band_centre_of_the_bonded_atoms_when_clean_eV": 1.13, "largest_move_of_a_slab_atom_Å": 0.24, "wavenumbers_cm-1": "84 90 98 120 140 154 172 182 192 211 233 248 256 267 269 294 309 352 355 403 430 469 496 539 885 890 1021 1023 1076 1078 1094 1097 1134 1137 1205 1206 1384 1386 1411 1413 1414 1420 1434 1437 1439 1440 1451 1455 2875 2888 2898 2899 2927 2946 2950 2952 2958 2976 3012 3032", "poses_and_their_eV_above_it_on_the_structures_mesh": [["Al to 4 Al and 1 Ti; N to 1 Al (×2); F to 1 Al", 0.0], ["Al to 4 Al and 1 Ti; N to 1 Al (×2)", 0.09], ["Al to 2 Al and 1 Ti; N to 1 Al (×2)", 0.42]], "structure_Å": "Al1 0.00 0.00 1.41; C2 -0.36 2.61 2.70; H3 -1.01 3.50 2.79; H4 0.48 2.88 2.03; H5 0.05 2.38 3.70; N6 -1.10 1.46 2.16; C7 -2.20 1.14 3.09; H8 -1.81 0.82 4.07; H9 -2.82 2.04 3.24; H10 -2.84 0.34 2.69; C11 1.32 -2.10 2.96; H12 0.85 -1.89 3.94; H13 2.27 -2.63 3.13; H14 0.65 -2.76 2.39; N15 1.57 -0.85 2.21; C16 2.48 0.00 3.00; H17 2.68 0.95 2.48; H18 3.46 -0.50 3.14; H19 2.06 0.22 3.99; F20 -1.29 -1.24 1.87; Ti(s) 0.15 0.22 -1.30; Al(s) -1.94 -1.26 0.07; Al(s) 2.22 -1.17 0.24; Al(s) -1.82 1.69 0.20; Al(s) 2.18 1.66 -0.07"}, "run_times": ["a search for a fragment's poses with the learned potential PET-MAD (104 atoms): 762 s on 16 vCPUs (AMD EPYC).", "relaxations with a learned potential, and not DFT (104 atoms): 27 s on one shared H100.", "rev-vdW-DF2 relaxation of a slab, 4 runs (84 to 104 atoms): 24 to 236 s each on 16 vCPUs (AMD EPYC, Intel Xeon).", "rev-vdW-DF2 single point on a slab, with a search for lower electronic states, 4 runs (84 to 104 atoms): 22 to 368 s each on 16 vCPUs (AMD EPYC).", "r²SCAN+rVV10 single point on a slab, with a search for lower electronic states, 2 runs (84 to 104 atoms): 85 to 283 s each on 16 vCPUs (AMD EPYC, Intel Xeon).", "optB88-vdW single point on a slab, with a search for lower electronic states, 2 runs (84 to 104 atoms): 35 to 55 s each on 16 vCPUs (AMD EPYC).", "RPBE single point on a slab, with a search for lower electronic states, 2 runs (84 to 104 atoms): 26 to 45 s each on 16 vCPUs (AMD EPYC).", "rev-vdW-DF2 force constants of an adsorbate by finite differences in the DFT code, 4 runs (104 atoms): 421 to 677 s each on 16 vCPUs (AMD EPYC, Intel Xeon)."]}